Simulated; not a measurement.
{"formula": "TlPbBiS3", "space_group": "P2_1/m", "property": "Bader charges", "method": {"name": "r²SCAN+rVV10, with Bader's analysis of the density", "program": "our DFT code", "known_error": "In our tests on over 100 crystals, our DFT code's and VASP's mean charges of an element differed by 0.01 e in the median, and by about 0.3 e at most, in perchlorates, where our DFT code's match a calculation with all the electrons."}, "notes": ["A Bader charge is not an oxidation state: in a salt it's usually smaller, and in an alloy it also counts how the atoms share the space.", "Our own script averages the atoms' charges, and gives any maximum of the density on a bond between two like atoms of a non-metal or metalloid to those atoms.", "The values leave out spin–orbit coupling.", "The remaining notes are on the crystal's structure and ground state.", "The ground state's two gaps alone don't show whether spin–orbit coupling has inverted the bands.", "Without spin–orbit coupling, the gap in r²SCAN+rVV10 of a compound of Pb, Bi or Po can be far wider than the real one, as it is in PbTe and Bi₂Te₃.", "With spin–orbit coupling a gap in r²SCAN+rVV10 is usually too narrow, unless the bands are inverted, so it needn't be nearer the real one than the gap without."], "caution": "The crystal's structure or ground state is in some doubt; see the notes after the results.", "values": {"mean_charges_e": {"Tl": 0.6, "Pb": 1.04, "Bi": 1.36, "S": -1.0}, "mean_basin_volumes_Å3": {"Tl": 29.2, "Pb": 25.1, "Bi": 22.1, "S": 27.8}}, "structure": {"cell": {"a": 7.715, "b": 4.123, "c": 10.066, "beta": 93.08}, "sites": [["Tl", "2e", 0.0799, 0.25, 0.1662], ["Pb", "2e", 0.7508, 0.25, 0.5006], ["Bi", "2e", 0.4163, 0.25, 0.8321], ["S", "2e", 0.1171, 0.25, 0.6583], ["S", "2e", 0.4476, 0.25, 0.3278], ["S", "2e", 0.7151, 0.25, 0.0094]], "relaxed_in": "r²SCAN+rVV10", "starting_structure": "a calculated one from the Alexandria database"}, "ground_state": {"method": "r²SCAN+rVV10", "program": "our DFT code", "energy_above_hull_meV_per_atom": 6, "magnetic_order": "none"}, "notes_on_the_results": {"notes": ["The remaining notes are on the crystal's structure and ground state.", "Learned potentials relaxed some other structures of this formula and put them higher, and DFT didn't calculate them, so one may still be lower."]}, "run_times": {"this_property": ["Our DFT code, r²SCAN+rVV10 single point with Bader charges (12 atoms, 120 k-points): 12 s on 16 vCPUs (Intel Xeon)."]}}